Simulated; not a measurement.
{"formula": "Na2ZnSiTe4", "space_group": "I-42m", "property": "effective masses", "method": {"name": "r²SCAN+rVV10 without spin–orbit coupling or phonons, as the bare bands' conductivity masses, averaged over each edge's carriers at 300 K", "program": "The DFT code and BoltzTraP2 26.3.1", "known_error": "In our tests against HSE06 with spin–orbit coupling, r²SCAN's mean masses were 8% off for the electrons of 12 semiconductors and 13% off for the holes of nine, which were mostly too light."}, "notes": ["A carrier's mass is the harmonic mean over directions.", "The distance to the next band is the least at one k-point, among the states within 0.1 eV of the edge.", "Spin–orbit coupling on its heavy atoms can change the masses markedly.", "Coordinates of k are in the reciprocal axes of the conventional cell.", "The remaining notes are on the crystal's structure and ground state.", "Without spin–orbit coupling, a narrow gap in r²SCAN+rVV10 of a compound of Sb, Te, Hg or Tl can be too wide as well as too narrow."], "values": {"electron_mass_mₑ": 0.28, "electron_masses_by_direction_mₑ": {"in the ab plane": 0.3, "along c": 0.26}, "electron_density_of_states_mass_mₑ": 0.28, "effective_density_of_conduction_states_at_300_K_per_cm3": 3.7e+18, "conduction_bottom_at": "zone-boundary point k = (1, 0, 0)", "distance_to_the_next_conduction_band_eV": 2.4, "hole_mass_mₑ": 0.57, "hole_masses_by_direction_mₑ": {"in the ab plane": 0.46, "along c": 1.1}, "hole_density_of_states_mass_mₑ": 1.7, "effective_density_of_valence_states_at_300_K_per_cm3": 5.6e+19, "valence_top_at": "near k = (0.27, 0.27, 0)", "distance_to_the_next_valence_band_eV": 0.2}, "structure": {"cell": {"a": 8.121, "c": 6.765}, "sites": [["Na", "4c", 0, 0.5, 0], ["Zn", "2a", 0, 0, 0], ["Si", "2b", 0, 0, 0.5], ["Te", "8i", 0.1725, 0.1725, 0.2662]], "relaxed_in": "r²SCAN+rVV10", "starting_structure": "a calculated one, made by putting other elements into a structure from the Materials Project or the Crystallography Open Database and relaxing it with the learned potential PET-OMat"}, "ground_state": {"method": "r²SCAN+rVV10", "program": "dft", "energy_above_hull_meV_per_atom": 29, "magnetic_order": "none"}, "run_times": {"this_property": ["r²SCAN+rVV10 single point with band energies, 2 runs (8 atoms, 5×5×5 k-mesh): 10 s (bands at 1 k-point) and 14 s (bands at 36 k-points) on 4 vCPUs (Intel Xeon).", "r²SCAN+rVV10 single point with band energies, 5 runs (8 atoms, 5×5×5 k-mesh): from 10 s (bands at 152 k-points) to 27 s (bands at 320 k-points) on 16 vCPUs (Intel Xeon), summing to 79 s.", "BoltzTraP2, band interpolation and Boltzmann transport (8 atoms, 4 bands, 577 irreducible k-points): 12 s on 4 vCPUs (Intel Xeon).", "Together these used 23 vCPU-minutes."]}}